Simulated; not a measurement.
{"formula": "Sr2TiO4", "space_group": "I4/mmm", "property": "point defect", "of": {"defect": "Nb on Ti's site"}, "method": {"name": "DD-RSH-CAM supercell at one k-point, with the atoms held where r²SCAN left them after a search in PBEsol, and corrected for its size", "program": "VASP 6.6.1, with our DFT code for the band gap and the permittivities, and pydefect 0.10.1 for the correction", "known_error": "Seventeen donors' levels were 0.19 eV from measured ones on average, but the six deeper than 0.1 eV were 0.4 off and the worst 1.7."}, "notes": ["Charges from +1 to −1 were calculated, in a supercell of 63 atoms whose images lie 10.4 Å apart. There, at one mean-value k-point, away from Γ, VASP relaxed eight defect structures with PBEsol, and then, with r²SCAN, the best at each charge that the defect held. A relaxation stops, often at its first step in the second functional, once it is predicted to gain under 4 meV more in the first or 8 meV in the second, and that gain is counted. One that runs out of steps may have up to 50 meV left. The size correction (after Kumagai and Oba) uses a static permittivity of 19 to 80 by axis.", "VASP then ran DD-RSH-CAM on three of the defect's structures and on the perfect cell, with the atoms held. Those are the states that were stable in r²SCAN or might become so, and the hybrid hasn't tested any other charge. The valence-band top is the perfect cell's highest level, moved by r²SCAN's step from its k-point to the true top, and the gap of 4.8 eV is DD-RSH-CAM's by our DFT code. DD-RSH-CAM's share of exact exchange falls from 100% at short range to 22% at long range, which is the inverse of the crystal's electronic permittivity, and is half way between at 0.3 Å. Where a band edge is made of d levels whose shell isn't full, DD-RSH-CAM's gap can be far too wide: by 1 to 3 eV in the monoxides from MnO to NiO (Liu et al., 2020, J. Phys.: Condens. Matter 32, 015502). In our tests it is 0.7 eV too wide in TiO₂, whose shell is empty, and in LiCoO₂, whose cobalt has no moment, it is 6.5 eV where HSE06 gives 4.2.", "Only the nearest neighbours are listed, so longer bonds may be left out.", "The remaining notes are on the crystal's structure and ground state.", "The gap in r²SCAN is typically 20 to 30% too narrow, by our tests."], "caution": "Some of these results are doubtful; see the notes after them.", "structure": {"cell": {"a": 3.889, "c": 12.584}, "sites": [["Sr", "4e", 0, 0, 0.3547], ["Ti", "2a", 0, 0, 0], ["O", "4c", 0, 0.5, 0], ["O", "4e", 0, 0, 0.1579]], "relaxed_in": "r²SCAN", "starting_structure": "a measured one from the Crystallography Open Database"}, "values": {"host_band_gap_eV": 4.83, "stable_charges": [1, 0], "transition_levels": [{"charges": "+1/0", "above_valence_band_eV": null, "below_conduction_band_eV": null}]}, "ground_state": {"method": "r²SCAN", "program": "our DFT code", "energy_above_hull_meV_per_atom": 0, "magnetic_order": "none"}, "notes_on_the_results": {"notes": ["A carrier that is widely spread in r²SCAN isn't shown to be localised in the hybrid. In so small a cell its exchange with itself and the size correction then make its level too deep, so that isn't settled.", "As the Fermi level rises through the gap, the defect's charge goes from +1 to 0. (+1/0) isn't settled, and came out 4.45 eV above the valence-band top and 0.38 eV below the conduction-band bottom. No negative state was found to be stable in the gap (though the crossing (0/−1) lies only 0.23 eV inside the conduction band).", "Counting from the valence-band top, the study from r²SCAN's energies, in HSE06's gap of 3.5 eV, has (+1/0) shallow, under 0.01 eV from the conduction-band bottom by a hydrogen-like model.", "At a charge of +1, it has 6 O at 1.97 to 2.01 Å, where Ti had 6 O at 1.94 to 1.99 Å. At a charge of 0, with one unpaired electron and 68% of the atoms' spin on one Nb and two Ti, it has 6 O at 1.98 to 2.02 Å, where Ti had 6 O at 1.94 to 1.99 Å.", "At a charge of −1, DD-RSH-CAM leaves a force of 0.9 eV/Å, net of any in the perfect cell, on an atom of a localised state that misses being stable by 0.23 eV, so that state might gain up to some tenths of an eV by relaxing.", "Where Nb has a partly filled d or f shell, its levels are less sure, since its structures and spins are r²SCAN's, and a hybrid too can misplace such a shell. At a charge of −1 the extra electrons spread widely from each of the search's usual starting structures that settled in PBEsol, whose conduction band lies too low. So four distorted starting structures were relaxed again at a k-point where that band lies 0.34 eV higher. None gave a settled structure with those electrons localised in the gap. A DX centre isn't ruled out.", "The remaining notes are on the crystal's structure and ground state.", "Learned potentials relaxed some other structures of this formula and put them higher, and DFT didn't calculate them, so one may still be lower."]}, "run_times": {"this_property": ["Our DFT code, r²SCAN DFPT permittivity and Born charges with their ground state (7 atoms, 147 k-points, further k-points of its own for the field's response): 12 s on 4 vCPUs (Intel Xeon 6975P-C).", "Our DFT code, RPA@r²SCAN dielectric matrix at one q-point with its ground state (7 atoms, 9 k-points, 854 empty bands, 150 eV screening cutoff): 9 s on 4 vCPUs (AMD EPYC).", "Our DFT code, DD-RSH-CAM single point (7 atoms, 147 k-points): 16 s on 16 vCPUs (AMD EPYC).", "Our DFT code, DD-RSH-CAM's screened stand-in single point with band energies (7 atoms, 147 k-points, bands at 4 k-points): 43 s on 16 vCPUs (AMD EPYC).", "Our DFT code, r²SCAN single point (7 atoms, 100 k-points): 4 s on 4 vCPUs (Intel Xeon 6975P-C).", "Our DFT code, HSE06 single point with band energies (7 atoms, 147 k-points, bands at 4 k-points): 29 s on 16 vCPUs (AMD EPYC).", "Our DFT code, r²SCAN single point with band energies (7 atoms, 243 k-points, bands at 4 k-points): 5 s on 4 vCPUs (AMD EPYC).", "Our DFT code, r²SCAN DFPT Γ-point phonons, permittivity and Born charges with their ground state (7 atoms, 147 k-points, further k-points of its own for the field's response): 22 s on 4 vCPUs (Intel Xeon 6975P-C).", "pydefect, finite-size charge corrections, 12 runs: 2 to 3 s each on 4 vCPUs (AMD EPYC), summing to 25 s.", "Its runs, timed or not, include those on the perfect crystal, and the semilocal search for the defect's structures."]}}